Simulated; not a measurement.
{"molecule": "GaBr", "what": "The cross section and rate for the ionisation of gallium monobromide by electrons, with its polarisability, in the gas", "formula": "BrGa", "about": "Each species is calculated as one molecule in vacuum, in its lowest form found. Molecules are chosen to fill series, and some have never been made.", "series": ["The ions of MBr, in the gas", "The ions of GaX, in the gas", "The ions of GaHₙBr, in the gas", "The ions of GaMeₙBr, in the gas", "The ions of GaFₙBr, in the gas", "The ions of GaClₙBr, in the gas", "The ions of GaBrₙ, in the gas", "The ions of GaBrIₙ, in the gas"], "method": {"structure": "The lowest form found of the neutral, a singlet, from starts that the learned potential OrbMol-v2 proposed. It was relaxed in ωB97X-D3(BJ), in PySCF.", "cross_section": "The binary-encounter-Bethe (BEB) model of Kim and Rudd (Phys. Rev. A 50, 3954), a formula with no fitted constant, on the binding and kinetic energies of Hartree–Fock orbitals from PySCF 2.15.1. Those are in def2-TZVP. The level with the largest share (96%) of the orbital that ωB97X-D3(BJ)'s ion lacks is moved to ωB97M-V's vertical ionisation energy, as is any that lies above that, and the others keep Hartree–Fock's energies, which are often too deep. The rates depend strongly on those levels, so they're rougher than the peak. It's the total over all the ions that a collision gives, but leaves out excitation followed by autoionisation. Orbitals of like energies are listed together. Atoms beyond Ne have that basis uncontracted, and SBKJC core potentials, after Huo and Kim (Chem. Phys. Lett. 319, 576). Ionisation from those cores is left out.", "on_G₀W₀'s_levels": "The same sum, on ωB97X-D3(BJ)'s orbitals in that basis, with their binding energies from PySCF's G₀W₀ (density-fitted, by analytic continuation), and with no level moved. Each estimates a band of the photoelectron spectrum, without spin–orbit coupling, though beyond about 20 eV a real band often breaks up into satellites. Levels that DFT puts deeper than 40 eV only keep DFT's energies, and are marked so. A level's make-up is Löwdin's, in the free atoms' orbitals.", "dipole_and_polarisability": "ωB97M-V without its VV10 term, in PySCF, with all electrons in x2c-TZVPPall and diffuse functions. The polarisability is the electronic part alone, from the dipole in small static fields."}, "checks_against_measurements": ["On 13 measured peak cross sections of main-group molecules (etchants, CO2 and halides of Si, Ga, Ge and Sn), BEB on Hartree–Fock's levels is off by a mean of 1.54 Å² (20.6%), and it misses the limits that were set beforehand (20% in values, 50% in their differences, and 85% of those with the right sign). Its mean signed error is -9.8%, and its largest is 3.71 Å². Its differences between related molecules are 38% off, and 10 of the 11 that are clearly not zero have the right sign. On those 13, BEB on G₀W₀'s levels is off by 22.7%, and misses the limits too. On 7 more (alcohols, oxides of nitrogen and C2H2), which are too few to judge, the two are off by 12.5% and 20.6%, or 16.1% and 19.5% with a rough value for SiMe4.", "The rates, and the cross sections away from the peak, aren't checked.", "On 240 measured photoelectron bands up to 20 eV, of 50 small closed-shell molecules with no metal (matched in order), G₀W₀ is off by a mean of 0.24 eV (1.6%) and at most 1.0 eV, which passes the limit of 3% that was set beforehand. On 58 measured first bands of closed shells, many with heavy atoms, G₀W₀ is off by a mean of 0.15 eV (1.3%) and at most 0.5 eV, which passes the limit of 3% that was set beforehand. Radicals' aren't checked.", "On 16 measured polarisabilities (of hydrides, halides, three metallocenes and OsO4), ωB97M-V is off by a mean of 0.31 Å³ (3.6%), which passes the limit of 6% that was set beforehand, as do its trends. It had no case like this one, so this counts as unchecked."], "vertical_ionisation_energy_eV": {"ωB97M-V": 9.61, "PBE0-D3(BJ)": 9.55, "r²SCAN-D4": 9.6, "B2GP-PLYP-D3(BJ)": 9.57, "CCSD(T)": 9.66}, "Hartree–Fock_orbitals_[binding_eV,kinetic_eV,electrons]": [[9.4, 19.9, 2, "moved to the ionisation energy"], [11.0, 17.5, 4], [14.2, 18.6, 2], [27.1, 19.2, 2], [32.5, 351.8, 10], [123.7, 166.7, 6], [179.8, 88.7, 2]], "BEB_cross_section_Å²": {"10 eV": 0.0719, "12 eV": 0.738, "15 eV": 2.14, "20 eV": 4.12, "30 eV": 6.18, "50 eV": 7.46, "70 eV": 7.48, "100 eV": 6.99, "200 eV": 5.34, "500 eV": 3.18, "1000 eV": 1.98}, "its_peak": {"eV": 60, "Å²": 7.54}, "BEB_rate_coefficient_for_Maxwellian_electrons_m³_per_s": {"kT = 2 eV": {"value": 3.6e-16, "with_the_methods'_highest_and_lowest_ionisation_energies": [3.5e-16, 3.6e-16]}, "kT = 3 eV": {"value": 2.6e-15, "with_the_methods'_highest_and_lowest_ionisation_energies": [2.6e-15, 2.7e-15]}, "kT = 5 eV": {"value": 1.5e-14, "with_the_methods'_highest_and_lowest_ionisation_energies": [1.5e-14, 1.5e-14]}, "kT = 10 eV": {"value": 6.6e-14, "with_the_methods'_highest_and_lowest_ionisation_energies": [6.6e-14, 6.6e-14]}}, "on_G₀W₀'s_levels": {"G₀W₀_levels_[binding_eV,kinetic_eV,electrons,make-up]": [[9.5, 22.1, 2, "43% Br 4p, 38% Ga 4s"], [10.5, 18.0, 4, "93% Br 4p"], [13.7, 19.7, 2, "53% Ga 4s, 42% Br 4p"], [23.2, 55.3, 2, "78% Br 4s"], [26.8, 312.1, 2, "89% Ga 3d"], [27.1, 355.2, 8, "100% Ga 3d"], [105.8, 165.6, 6, "100% Ga 3p", "DFT's"], [156.6, 88.0, 2, "100% Ga 3s", "DFT's"]], "BEB_cross_section_Å²": {"10 eV": 0.0861, "12 eV": 0.934, "15 eV": 2.43, "20 eV": 4.46, "30 eV": 6.62, "50 eV": 7.95, "70 eV": 7.96, "100 eV": 7.45, "200 eV": 5.75, "500 eV": 3.47, "1000 eV": 2.17}, "its_peak": {"eV": 59, "Å²": 8.03}, "BEB_rate_coefficient_for_Maxwellian_electrons_m³_per_s": {"kT = 2 eV": 4.2e-16, "kT = 3 eV": 3e-15, "kT = 5 eV": 1.7e-14, "kT = 10 eV": 7.1e-14}, "agreement": "Its first level, at 9.52 eV, is 1% below ωB97M-V's vertical ionisation energy without its spin–orbit shift. Its peak is 6% above that on Hartree–Fock's levels, and its rate at kT = 3 eV is 14% above theirs."}, "in_ωB97M-V": {"dipole_moment_D": 2.66, "mean_polarisability_Å³": 8.48}, "atoms_in_ωB97X-D3(BJ)_Å": "Ga 0.000 0.000 0.000; Br -1.944 0.627 1.171", "run_times": ["ωB97X-D3(BJ) relaxations of a neutral species, with its vibrations, and its single points in four functionals and with spin–orbit coupling, and its ions at that structure, its Hartree–Fock orbitals and its dipole in small fields, in PySCF (2 atoms): 92 s on 4 vCPUs (AMD EPYC).", "ωB97X-D3(BJ) single points of a neutral and its cation, with the neutral's Hartree–Fock orbitals and G0W0 levels, in PySCF (2 atoms): 25 s on 4 vCPUs (AMD EPYC)."]}